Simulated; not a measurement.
{"formula": "Y5HfAs6", "space_group": "C2/m", "property": "relaxed structure and formation energy", "method": {"name": "r²SCAN", "program": "dft", "known_error": "On compounds other than oxides and halides in our tests, it missed measured formation enthalpies by 0.06 eV per atom and volumes by 1.6% on average. Its competing phases and elements may have used any of our builds. Put on one zero, their energies agreed within 0.13 meV per atom in nine of ten, but about one magnetic run in fifty ended in another state."}, "notes": ["A learned potential took the relaxation's first steps, and DFT finished it. No distortion of lower symmetry was looked for, except any that an order of spins or orbitals brings, so the crystal may be unstable against one.", "The values with spin–orbit coupling rest on a further run, with no atom moved. All the others leave it out.", "The hull is built from a list of measured and predicted phases of these elements, in the same method. Most of those were relaxed by a learned potential and then loosely by DFT, which in a few left the potential's cell as it was.", "In our tests the cohesive energies of 22 transition metals missed by 0.4 eV per atom on average, and a compound carries its elements' errors in proportion.", "The states at the Fermi level are averaged over about 0.1 eV.", "A label such as Y1 counts that element's sites, in the structure's order.", "The formation energy is relative to hcp Y (ferromagnetic in r²SCAN, unlike the real metal; the moments lower that metal by about 40 meV per Y atom), hcp Hf and black As (not its usual form).", "Our list of phases has no other structure of this formula, so none was compared."], "structure": {"cell": {"a": 7.034, "b": 12.172, "c": 7.03, "beta": 109.55}, "sites": [["Y", "2a", 0, 0, 0], ["Y", "4g", 0, 0.3305, 0], ["Y", "4h", 0, 0.1658, 0.5], ["Hf", "2d", 0, 0.5, 0.5], ["As", "4i", 0.26, 0, 0.7443], ["As", "8j", 0.2417, 0.3389, 0.7423]], "relaxed_in": "r²SCAN", "before_relaxation": {"source": "a calculated one from the Alexandria database", "space_group": "C2/m", "cell": {"a": 7.049, "b": 12.197, "c": 7.041, "beta": 109.56}, "sites": [["Y", "2a", 0, 0, 0], ["Y", "4g", 0, 0.3301, 0], ["Y", "4h", 0, 0.1656, 0.5], ["Hf", "2d", 0, 0.5, 0.5], ["As", "4i", 0.2603, 0, 0.7446], ["As", "8j", 0.2416, 0.3388, 0.7423]]}}, "values": {"formation_energy_eV_per_atom": -1.703, "energy_above_hull_meV_per_atom": 2, "cohesive_energy_eV_per_atom": 5.39, "band_gap_eV": 0.0, "states_at_fermi_level_per_eV_per_atom": 0.17, "unenhanced_sommerfeld_coefficient_mJ_per_K2_per_mol_of_atoms": 0.4, "density_g_per_cm3": 6.28, "volume_Å3_per_atom": 23.63, "magnetic_order": "none", "formation_energy_with_spin_orbit_eV_per_atom": -1.703, "band_gap_with_spin_orbit_eV": 0.0, "states_at_fermi_level_with_spin_orbit_per_eV_per_atom": 0.17, "dimensions_of_bonding": 3, "is_polar": false, "nearest_neighbours_Å": {"Hf–As": 2.77, "Y–As": 2.87}, "neighbours": {"Y1": "6 As (4 at 2.87 and 2 at 2.96 Å) [YAs₆ octahedron, angles 86 to 94°]", "Y2": "6 As (2 at 2.87, 2 at 2.88 and 2 at 2.94 Å) [YAs₆ octahedron, angles 86 to 92°]", "Y3": "6 As (2 at 2.87 and 4 at 2.88 Å) [YAs₆ octahedron]", "Hf": "6 As (4 at 2.77 and 2 at 2.78 Å) [HfAs₆ octahedron]", "As1": "1 Hf at 2.78 Å and 5 Y (2 at 2.87, 2 at 2.88 and 1 at 2.96 Å)", "As2": "1 Hf at 2.77 Å and 5 Y (2 at 2.87, 2 at 2.88 and 1 at 2.94 Å)"}, "lowest_mixture_of_other_formulas": [{"formula": "YAs", "space_group": "Fm-3m", "share_of_atoms": 0.833, "formation_energy_eV_per_atom": -1.816, "structure_is_from": "the Materials Project"}, {"formula": "HfAs", "space_group": "P6_3/mmc", "share_of_atoms": 0.167, "formation_energy_eV_per_atom": -1.151, "structure_is_from": "the Materials Project"}], "energy_above_that_mixture_meV_per_atom": 2}, "notes_on_the_results": {"notes": ["Through their 6 As, Y1 and Y2 each share edges with 10 Y and 2 Hf, and corners with 4 Y (Y–As–Y 176°) and 2 Hf. Through its 6 As, Y3 shares edges with 9 Y and 3 Hf, and corners with 6 Y (Y–As–Y 176°). Through its 6 As, Hf shares edges with 12 Y, and corners with 6 Y.", "No lower state came from starting with parallel spins."]}, "run_times": {"relaxation_and_ground_state": ["The learned potential PET-MAD, first guess at the structure, which DFT may not use (12 atoms): 17 s on 4 vCPUs (AMD EPYC).", "r²SCAN single point, 2 runs (12 atoms): 16 s (5×5×5 k-mesh, light settings) and 17 s (36 k-points, spin-polarised) on 4 vCPUs (AMD EPYC).", "r²SCAN single point, 3 runs (12 atoms): from 11 s to 15 s (both of those: 5×5×5 k-mesh, spin-polarised, light settings) on 16 vCPUs, summing to 41 s.", "r²SCAN relaxation (12 atoms, 135 k-points, 4 steps): 14 s on 16 vCPUs (AMD EPYC).", "r²SCAN single point with band energies (12 atoms, 180 k-points, bands at 230 k-points): 26 s on 16 vCPUs (AMD EPYC).", "r²SCAN single point with density of states (12 atoms, 4×4×4 k-mesh, 8×8×8 k-mesh for the density of states): 12 s on 16 vCPUs (AMD EPYC).", "r²SCAN+SOC single point with density of states (12 atoms, 4×4×4 k-mesh, 8×8×8 k-mesh for the density of states): 59 s on 16 vCPUs (AMD EPYC).", "Together these used 44 vCPU-minutes."]}}